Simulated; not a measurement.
{"formula": "MgGa4", "space_group": "Imma", "property": "relaxed structure and formation energy", "method": {"name": "r²SCAN", "program": "dft", "known_error": "On alloys and other crystals with few anions or none in our tests, it missed measured formation enthalpies by 0.05 eV per atom and volumes by 1.5% on average. Its competing phases and elements may have used any of our builds. Put on one zero, their energies agreed within 0.13 meV per atom in nine of ten, but about one magnetic run in fifty ended in another state."}, "notes": ["DFT took every step of the relaxation. No distortion of lower symmetry was looked for, except any that an order of spins or orbitals brings, so the crystal may be unstable against one.", "The hull is built from a list of measured and predicted phases of these elements, in the same method. Most of those were relaxed by a learned potential and then loosely by DFT, which in a few left the potential's cell as it was.", "The states at the Fermi level are averaged over about 0.1 eV.", "A label such as Ga1 counts that element's sites, in the structure's order.", "The formation energy is relative to hcp Mg and α-Ga."], "values": {"formation_energy_eV_per_atom": 0.001, "energy_above_hull_meV_per_atom": 97, "cohesive_energy_eV_per_atom": 2.61, "band_gap_eV": 0.0, "states_at_fermi_level_per_eV_per_atom": 0.37, "unenhanced_sommerfeld_coefficient_mJ_per_K2_per_mol_of_atoms": 0.86, "density_g_per_cm3": 5.59, "volume_Å3_per_atom": 18.01, "magnetic_order": "none", "dimensions_of_bonding": 3, "is_polar": false, "nearest_neighbours_Å": {"Ga–Ga": 2.69, "Mg–Ga": 2.84}, "neighbours": {"Mg": "11 Ga at 2.84 to 3.10 Å", "Ga1": "8 Ga (2 at 2.83, 4 at 2.88 and 2 at 3.06 Å) and 4 Mg at 2.94 Å [cuboctahedron]", "Ga2": "3 Mg (2 at 2.84 and 1 at 3.10 Å) and 8 Ga (4 at 2.88 and 4 at 2.89 Å)", "Ga3": "7 Ga at 2.69 to 3.06 Å and 2 Mg at 2.88 Å"}, "lowest_mixture_of_other_formulas": [{"formula": "Mg2Ga5", "space_group": "I4/mmm", "share_of_atoms": 0.7, "formation_energy_eV_per_atom": -0.137, "structure_is_from": "the Materials Project"}, {"formula": "Ga", "share_of_atoms": 0.3}], "energy_above_that_mixture_meV_per_atom": 97}, "structure": {"cell": {"a": 4.029, "b": 5.666, "c": 15.774}, "sites": [["Mg", "4e", 0, 0.25, 0.3985], ["Ga", "4a", 0, 0, 0], ["Ga", "4e", 0, 0.25, 0.595], ["Ga", "8h", 0, 0.0072, 0.8063]], "relaxed_in": "r²SCAN", "before_relaxation": {"source": "a calculated one from the Alexandria database", "space_group": "Imma", "cell": {"a": 4.173, "b": 5.937, "c": 15.233}, "sites": [["Mg", "4e", 0, 0.25, 0.3951], ["Ga", "4a", 0, 0, 0], ["Ga", "4e", 0, 0.25, 0.598], ["Ga", "8h", 0, 0.0118, 0.8065]]}}, "notes_on_the_results": {"notes": ["Another structure of this formula, one built by analogy with a form of CaGa₄, in space group I4/mmm, lies 3 meV per atom below the crystal, which counts as a tie, and its volume is about 6% larger.", "No moments survive from a start with parallel spins."]}, "run_times": {"relaxation_and_ground_state": ["The learned potential PET-MAD, first guess at the structure, which DFT may not use (10 atoms): 15 s on 4 vCPUs (AMD EPYC).", "r²SCAN single point, 8 runs (10 atoms): from 8 s (200 k-points, light settings) to 16 s (480 k-points) on 4 vCPUs (AMD EPYC), summing to 1.7 min.", "r²SCAN relaxation, 3 runs (10 atoms): from 14 s (240 k-points, 11 steps) to 15 s (480 k-points, 4 steps) on 16 vCPUs (AMD EPYC), summing to 43 s.", "r²SCAN relaxation (10 atoms, 96 k-points, 7 steps): 21 s on 4 vCPUs (AMD EPYC).", "r²SCAN single point with band energies (10 atoms, 288 k-points, bands at 233 k-points): 10 s on 16 vCPUs (AMD EPYC).", "Together these used 23 vCPU-minutes."]}}